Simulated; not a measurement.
{"formula": "Mg2Ni7", "space_group": "C2/m", "property": "relaxed structure and formation energy", "method": {"name": "r²SCAN", "program": "dft", "known_error": "On magnetic metals in our tests, it missed measured formation enthalpies by 0.08 eV per atom and volumes by 2% on average. Its competing phases and elements may have used any of our builds. Put on one zero, their energies agreed within 0.13 meV per atom in nine of ten, but about one magnetic run in fifty ended in another state."}, "notes": ["A learned potential took the relaxation's first steps, and DFT finished it. No distortion of lower symmetry was looked for, except any that an order of spins or orbitals brings, so the crystal may be unstable against one.", "The hull is built from a list of measured and predicted phases of these elements, in the same method. Most of those were relaxed by a learned potential and then loosely by DFT, which in a few left the potential's cell as it was.", "In our tests the cohesive energies of 22 transition metals missed by 0.4 eV per atom on average, and a compound carries its elements' errors in proportion.", "The states at the Fermi level are averaged over about 0.1 eV.", "A label such as Ni1 counts that element's sites, in the structure's order.", "The formation energy is relative to hcp Mg and ferromagnetic fcc Ni.", "r²SCAN can give a metal moments that are too large, or that the real one lacks, and can choose the wrong order."], "values": {"formation_energy_eV_per_atom": -0.059, "energy_above_hull_meV_per_atom": 53, "cohesive_energy_eV_per_atom": 4.06, "band_gap_eV": 0.0, "states_at_fermi_level_per_eV_per_atom": 0.78, "unenhanced_sommerfeld_coefficient_mJ_per_K2_per_mol_of_atoms": 1.85, "density_g_per_cm3": 6.97, "volume_Å3_per_atom": 12.16, "magnetic_order": "ferromagnetic", "kind_of_order_is_decided_in_this_method": true, "net_moment_μB_per_formula_unit": 3.15, "dimensions_of_bonding": 3, "is_polar": false, "nearest_neighbours_Å": {"Ni–Ni": 2.31, "Mg–Ni": 2.7}, "neighbours": {"Mg": "14 Ni at 2.70 to 2.80 Å and 2 Mg at 3.14 and 3.19 Å", "Ni1": "8 Ni (4 at 2.32 and 4 at 2.43 Å) and 4 Mg (2 at 2.78 and 2 at 2.80 Å) [icosahedron]", "Ni2": "8 Ni at 2.31 to 2.44 Å and 4 Mg (2 at 2.79 and 2 at 2.80 Å) [icosahedron]", "Ni3": "8 Ni at 2.39 to 2.70 Å and 4 Mg (2 at 2.70, 1 at 2.73 and 1 at 2.77 Å)"}, "lowest_mixture_of_other_formulas": [{"formula": "MgNi2", "space_group": "P6_3/mmc", "share_of_atoms": 0.667, "formation_energy_eV_per_atom": -0.167, "structure_is_from": "the Materials Project"}, {"formula": "Ni", "share_of_atoms": 0.333}], "energy_above_that_mixture_meV_per_atom": 53}, "structure": {"cell": {"a": 4.626, "b": 8.024, "c": 6.115, "beta": 105.33}, "sites": [["Mg", "4i", 0.4099, 0, 0.7341], ["Ni", "2a", 0, 0, 0], ["Ni", "4e", 0.25, 0.25, 0], ["Ni", "8j", 0.1134, 0.1682, 0.3435]], "relaxed_in": "r²SCAN", "before_relaxation": {"source": "a calculated one, made by putting other elements into a structure from the Materials Project or the Crystallography Open Database and relaxing it with the learned potential PET-OMat", "space_group": "C2/m", "cell": {"a": 4.662, "b": 8.063, "c": 6.155, "beta": 105.32}, "sites": [["Mg", "4i", 0.4088, 0, 0.7346], ["Ni", "2a", 0, 0, 0], ["Ni", "4e", 0.25, 0.25, 0], ["Ni", "8j", 0.1162, 0.1659, 0.3451]]}}, "notes_on_the_results": {"notes": ["Another structure of this formula, one built by analogy with a form of Ca₂Ni₇, in space group R-3m, lies 10 meV per atom above the crystal."]}, "run_times": {"relaxation_and_ground_state": ["The learned potential PET-OMat, first guess at the structure, which DFT may not use (9 atoms): 6 s on 4 vCPUs (Intel Xeon).", "r²SCAN single point, 2 runs (9 atoms): 15 s (100 k-points, spin-polarised) and 15 s (486 k-points, light settings) on 4 vCPUs (AMD EPYC).", "r²SCAN single point, 18 runs (spin-polarised): from 10 s (9 atoms, 486 k-points, light settings) to 45 s (18 atoms, 240 k-points, light settings) on 16 vCPUs (AMD EPYC), summing to 6.0 min.", "r²SCAN relaxation, 3 runs (spin-polarised): from 24 s (9 atoms, 384 k-points, 5 steps) to 31 s (9 atoms, 768 k-points, 4 steps) on 16 vCPUs (AMD EPYC), summing to 85 s.", "r²SCAN single point with band energies, 2 runs (9 atoms, 768 k-points, bands at 267 k-points, spin-polarised): 29 to 31 s each on 16 vCPUs (AMD EPYC).", "Together these used 2.3 vCPU-hours."]}}